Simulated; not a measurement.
{"formula": "UIBrF", "space_group": "R3m", "property": "electric field gradients and quadrupole couplings", "method": {"name": "r²SCAN+rVV10", "program": "dft", "known_error": "In our tests on 74 crystals, none a known magnet or with a U, 83 quadrupole couplings lay typically 10% from the measured ones, but small ones can be far off, and in four salts with nearly degenerate d orbitals Fe's Mössbauer splittings were mostly 1.6 to 3 times too large."}, "notes": ["The gradients are for atoms at rest. Vzz is the tensor's principal value of largest size. A coupling is the size of eQVzz/h, for the isotope's tabulated quadrupole moment Q (Stone, IAEA, INDC(NDS)-0833, 2021).", "Spin–orbit coupling is left out, which can move the gradients at and beside U and I. In our tests it moved some heavy elements' by next to nothing, and Bi's in Bi₂Se₃ by over half.", "The gradients are those of the magnetic state, whose order, uneven filling of the orbitals or slight distortion can give a site a gradient or an asymmetry that the structure's symmetry forbids. Where it makes a site's atoms differ, the largest is given. An NQR line leaves out the hyperfine field of that order, which would split it.", "The remaining notes are on the crystal's structure and ground state.", "A partly filled 5f shell has several states in r²SCAN, and a calculation can end in one that is up to 0.1 eV per atom above the lowest, with another gap and another ranking of the magnetic orders.", "The ground state's moments on uranium are the spins alone, without the orbital moments that spin–orbit coupling brings. The real moments on uranium, and their order, may be quite different, or they may vanish.", "r²SCAN puts the filled 5f levels of uranium too high and the empty ones too low, so the real gap may be much wider than r²SCAN's, as it was by 1.5 to 2 eV in our tests of three dioxides.", "With spin–orbit coupling a gap in r²SCAN+rVV10 is usually too narrow, so it needn't be nearer the real one than the gap without.", "r²SCAN+rVV10 can choose the wrong magnetic order, or give one to a crystal that really has none."], "caution": "The crystal's structure or ground state is in some doubt; see the notes after the results.", "values": {"sites": {"U": {"Vzz_1e21_V_per_m2": null}, "I": {"Vzz_1e21_V_per_m2": 6.79, "asymmetry": 0.12, "isotope": "127I", "quadrupole_coupling_size_MHz": 113, "highest_NQR_line_MHz": 33.8}, "Br": {"Vzz_1e21_V_per_m2": 2.26, "asymmetry": 0.23, "Vzz_axis": "at 50° to its shortest bond (to F)", "isotope": "79Br", "quadrupole_coupling_size_MHz": 16.9, "highest_NQR_line_MHz": 8.51}, "F": {"Vzz_1e21_V_per_m2": -5.23, "asymmetry": 0.02}}}, "structure": {"cell": {"a": 4.215, "c": 22.156}, "sites": [["U", "3a", 0, 0, 0], ["I", "3a", 0, 0, 0.4334], ["Br", "3a", 0, 0, 0.2466], ["F", "3a", 0, 0, 0.6656]], "relaxed_in": "r²SCAN+rVV10", "starting_structure": "a calculated one from the Alexandria database"}, "ground_state": {"method": "r²SCAN+rVV10", "program": "dft", "energy_above_hull_meV_per_atom": 0, "magnetic_order": "ferromagnetic", "kind_of_order_is_decided_in_this_method": false}, "notes_on_the_results": {"notes": ["In 10²¹ V/m², Vzz comes out as +28.9 (asymmetry 0.13) at U. That isn't given as a value, since the f shell may be partly filled, and this calculation can't be relied on for which of its orbitals are filled.", "By Löwdin's projections, Br's p orbital along the axis of Vzz holds 1.77 electrons, and the two across it 1.78 each on average. These counts move charge from anions to cations, so they compare only between sites with like neighbours, and to about 0.03 electron. In our tests an imbalance of under 0.2 electron followed the gradient poorly.", "The remaining notes are on the crystal's structure and ground state.", "The magnetic order is undecided, since the lowest states are too close to rank with confidence.", "A distortion to a lower symmetry strains the crystal by up to 0.2% and shifts atoms by up to 0.02 Å, which is averaged out in the structure that is given."]}, "run_times": {"this_property": ["r²SCAN+rVV10 single point with electric field gradients (4 atoms, 375 k-points, spin-polarised): 6.7 min on 4 vCPUs (Intel Xeon).", "r²SCAN+rVV10 single point (4 atoms, 375 k-points, spin-polarised): 6.2 min on 4 vCPUs (Intel Xeon).", "Together these used 52 vCPU-minutes."]}}